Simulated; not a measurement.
{"formula": "Ag6HfF12", "space_group": "R-3", "property": "orbital make-up of the electronic states", "method": {"name": "r²SCAN, with Löwdin's projections of the states", "program": "our DFT code", "known_error": "In our tests on 61 crystals, our DFT code and VASP agreed within 0.05 eV on a centre and 1 point on a share nine times in ten, but another choice of orbitals often changes a share by 10 to 60% of itself, and typically moves a centre by 0.1 eV, or by 0.3 for an early metal's d and 0.7 for a metal's p."}, "notes": ["Our DFT code projects the states on free atoms' orbitals, made orthogonal by Löwdin's method, and our own script averages over energy, so counts and shares are approximate.", "A shell's centre is the mean energy of the middle 80% of its filled states, over all its element's atoms, and its marks are the means around their 10% and 90% points. Its count includes its share of the bonds, so a formally empty shell has one too.", "What a shell has below the lowest energy that is counted, as in the 2s bands of N, O and F, is left out, so its count can be short.", "Energies are from the Fermi level, and states are counted down to −12 eV. A shell may have gaps between its marks, so its centre is a mean and needn't be a level. Weight in a distant band can pull a mark far out, and the centre too.", "Densities of states are of both spins, and are converged to about 5%, except beside narrow peaks and in dips. Those at the Fermi level are averaged over about 0.1 eV, so beside a steep edge they take in its tail.", "The rest of the states lies in shells that aren't named, such as most elements' outer s, or in no orbital, as between the atoms. Most metals' empty p shells aren't projected on, so their neighbours' counts and shares take in part of that weight.", "These states are calculated without spin–orbit coupling, which would split Hf 5d.", "The remaining notes are on the crystal's structure and ground state.", "Without a U, r²SCAN can turn an insulating oxide or halide with moments into a metal.", "r²SCAN can give a metal moments that are too large, or that the real one lacks, and can choose the wrong order."], "values": {"filled_shells": {"Ag 4d": {"electrons_per_atom": 9.7, "centre_eV": -1.68, "lower_mark_eV": -4.0, "upper_mark_eV": -0.7}, "Hf 5d": {"electrons_per_atom": 1.5, "centre_eV": -5.59, "lower_mark_eV": -6.1, "upper_mark_eV": -4.3}, "F 2p": {"electrons_per_atom": 5.6, "centre_eV": -4.38, "lower_mark_eV": -5.7, "upper_mark_eV": -2.3}}, "states_at_the_fermi_level_per_eV_per_atom": 0.46, "mean_states_per_eV_per_atom_in_ranges_from_the_fermi_level": {"−1.5 to 0 eV": 0.97, "−0.3 to 0 eV": 0.43, "0 to 0.3 eV": 0.35, "0 to 1.5 eV": 0.071}, "shares_at_the_fermi_level_percent": {"Ag 4d": 69, "F 2p": 27, "the rest": 4}, "states_at_the_fermi_level_per_eV_per_atom_of_its_element": {"Ag 4d": 1.0, "Hf 5d": 0.025, "F 2p": 0.2}}, "structure": {"cell": {"a": 10.19, "c": 9.684}, "sites": [["Ag", "18f", 0.0374, 0.2461, 0.6449], ["Hf", "3a", 0, 0, 0], ["F", "18f", 0.0172, 0.2312, 0.3974], ["F", "18f", 0.049, 0.1815, 0.8838]], "relaxed_in": "r²SCAN", "starting_structure": "a calculated one from the Alexandria database"}, "ground_state": {"method": "r²SCAN", "program": "our DFT code", "energy_above_hull_meV_per_atom": 28, "magnetic_order": "ferromagnetic"}, "notes_on_the_results": {"notes": ["Within 1.5 eV of the Fermi level the density of states, per eV and atom and averaged over about 0.1 eV, is highest (2.84) at the lower end of that range. Within 1.5 eV of the Fermi level it is lowest (0.000) at +1.20 eV.", "The remaining notes are on the crystal's structure and ground state.", "The ground state's Fermi level lies about 0.3 eV below a gap of about 1.7 eV, with 2 holes between them for every 19 atoms."]}, "run_times": {"this_property": ["Our DFT code, r²SCAN single point with density of states (19 atoms, 6×6×6 k-mesh, 10×10×10 k-mesh for the density of states, spin-polarised): 91 s on 16 vCPUs (AMD EPYC)."]}}